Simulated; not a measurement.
{"material": "amorphous SiO₂/largely crystalline HfO₂ with an oxide layer of 50% Ce and 50% Zr", "family": "dipole layers between amorphous silica and largely crystalline hafnia", "design": {"dopant": "Ce", "codopant": "Zr", "share": 50}, "added_cations_1e14_per_cm2": {"Ce": 3.63, "Zr": 3.63}, "method": "Learned potentials made this structure. NEP89 quenched the two films, and PET-MAD relaxed them, and then, with every mass set to 25 u, melted the middle of the stack at 5000 K, held it at 3200 K for 4.5 ps, cooled it to 1400 K in 9 ps and then to 100 K, and relaxed it. r²SCAN at 500 eV (PAW, Γ point, dipole correction) then relaxed it for up to 12 steps, towards 0.12 eV/Å. Atoms tagged 0 stayed where the potentials put them, and those tagged 2 moved as one body. The undoped stacks' and crystalline oxides' values were calculated beforehand in the DFT code, with the same PAW files. A threshold shift is the vacuum step of a blank, which is the same stack with a layer of HfO₂, less this stack's.", "check_against_measurements": "This method missed its check: for six elements, differences between mean shifts were 0.32 V off, where 0.25 was allowed and predicting no change gives 0.44. That supports a large change's direction, and not its size. The other quantities are unchecked. No measured shift was compared for Ce. No measured shift was compared for Zr.", "limits": "There is no silicon channel, gate metal or fixed charge, and the layer was put at the interface by hand. The potentials have no explicit long-range electrostatics. PET-MAD's energies favour large dipoles more than r²SCAN's do, so it probably exaggerates differences between layers. The slab's free faces can set its gap. The melt's height is fixed by an assumed volume for each oxide, which the added thickness mostly repeats.", "note": "This is one small glass. Its step scatters from glass to glass by 0.6 to 1.2 V, depending on the layer, so only the mean of many is a prediction. A state's shares are as the DFT code divides it among the atoms, and another division would give other shares.", "zero_of_the_shifts": "The blank only adds HfO₂ to HfO₂, which should shift nothing, yet its vacuum step lies 0.26 ± 0.05 V from that of the stack with no layer, for an unknown cause. So the zero of these shifts is unsure by about that much, and those from the blank were mostly more negative than the measured ones.", "threshold_shift_of_all_cells_V": {"mean": -0.404, "standard_error": 0.06, "cells": 124, "mean_from_the_stack_with_no_layer": -0.144}, "r2SCAN": {"vacuum_step_hafnia_less_silica_eV": -0.542, "slab_gap_eV": 1.485, "highest_filled_state_shares": {"O": 0.95, "Si": 0.0, "Hf": 0.05, "Ce": 0.0, "Zr": 0.0}, "lowest_empty_state_shares": {"O": 0.05, "Si": 0.0, "Hf": 0.0, "Ce": 0.95, "Zr": 0.0}, "threshold_shift_V": -0.875, "largest_force_left_eV_per_angstrom": 0.131, "dopants": {"Ce": {"effective_coordination_number": 4.6, "oxygen_bond_angstrom": 2.188, "share_of_its_oxygens_on_Si": 0.47, "share_of_its_oxygens_on_Hf": 0.35}, "Zr": {"effective_coordination_number": 5.05, "oxygen_bond_angstrom": 2.076, "share_of_its_oxygens_on_Si": 0.44, "share_of_its_oxygens_on_Hf": 0.25}}, "Si_O_Si_bridges": 41, "oxygens_on_one_Si": 14, "O_O_bonds": 0}, "structure_from_the_learned_potentials": {"cell_angstrom": [10.5, 10.5, 29.0], "elements": "O O O O O O Si O O O O O Si Si O O Si O O Si O O Si Si O O O Si O Si Si O O O O O Si O O O Si O O Si Si Si O Si Si Si Si Si O O Si Si O O O O O Si O O Si O O O O O O O Hf O Hf Hf O Hf Hf Hf O Hf O O O O O O O Hf Hf O Hf Hf O O O O Hf O O O Hf O O O O Hf O O O O O Hf O O O Hf Hf Hf O Hf O O O Hf Hf O O O O O O O O O O Hf Hf O O O Hf O O Ce O O O O O O Zr O O Zr O O O O Ce O Ce Zr Ce Zr O O", "tags": "110111010000111101000011111101010110011010100010111110011111100110000001211121212222122121212111212211212112111221112111122221221122122221211122111111111111111111111111", "positions_angstrom": [[9.687, 4.12, 10.498], [3.637, 0.279, 12.955], [5.738, 10.232, 6.155], [1.083, 0.601, 12.62], [8.058, 4.399, 14.053], [4.262, 0.537, 10.499], [6.43, 6.566, 7.384], [2.079, 9.059, 14.244], [1.25, 0.537, 7.269], [0.655, 1.933, 5.148], [3.642, 8.702, 6.594], [6.142, 5.999, 8.905], [6.839, 4.634, 13.01], [4.966, 6.563, 9.921], [10.059, 1.298, 8.936], [6.048, 1.197, 12.317], [0.728, 7.141, 7.785], [2.249, 1.826, 9.304], [9.621, 7.134, 5.238], [8.644, 1.46, 8.123], [10.139, 5.967, 7.542], [3.02, 0.403, 5.476], [3.339, 4.267, 11.507], [7.624, 0.852, 12.168], [8.034, 7.559, 11.702], [8.623, 2.023, 11.62], [10.185, 8.975, 10.68], [2.182, 9.973, 12.894], [0.461, 9.756, 5.043], [6.522, 7.638, 12.359], [0.999, 1.764, 8.305], [4.258, 5.25, 10.587], [2.16, 6.698, 7.132], [1.107, 7.379, 9.356], [7.157, 4.088, 11.469], [4.944, 6.432, 6.669], [1.363, 0.512, 5.652], [7.881, 2.57, 9.165], [6.357, 8.799, 13.498], [7.773, 0.113, 7.897], [3.158, 0.465, 9.35], [8.379, 9.39, 5.726], [8.241, 0.807, 13.671], [7.14, 9.61, 6.783], [4.124, 10.233, 6.533], [3.674, 7.267, 7.304], [3.998, 2.795, 11.788], [10.28, 2.947, 6.133], [1.223, 8.673, 10.334], [3.53, 1.41, 16.543], [9.044, 8.815, 11.821], [8.308, 3.273, 10.6], [0.5, 5.963, 11.995], [0.056, 8.493, 7.189], [9.87, 8.713, 5.736], [4.456, 1.25, 11.923], [0.316, 3.464, 12.831], [2.046, 8.666, 11.79], [6.319, 6.156, 12.985], [8.607, 9.33, 19.942], [9.977, 2.817, 15.303], [9.252, 5.818, 6.186], [8.962, 2.128, 6.671], [5.47, 7.602, 11.065], [0.44, 4.407, 11.531], [9.746, 4.379, 5.542], [3.961, 7.389, 8.9], [6.796, 8.162, 7.447], [7.65, 5.815, 6.591], [4.055, 0.388, 8.026], [0.745, 3.134, 7.448], [2.085, 9.775, 9.525], [5.146, 6.572, 22.427], [8.725, 4.082, 19.897], [5.195, 0.226, 18.737], [8.604, 5.558, 18.519], [5.145, 2.688, 23.9], [6.844, 8.135, 19.828], [3.395, 3.984, 23.53], [1.465, 0.216, 18.514], [1.646, 2.688, 23.903], [6.897, 9.235, 23.528], [10.396, 0.205, 22.142], [6.895, 2.734, 21.946], [4.74, 0.256, 16.41], [5.148, 7.94, 23.898], [5.145, 10.38, 23.952], [3.712, 1.791, 18.164], [3.394, 2.733, 21.945], [1.674, 5.566, 18.614], [3.396, 9.234, 23.528], [6.701, 9.46, 18.267], [6.893, 3.984, 23.53], [10.395, 2.895, 19.75], [2.18, 0.526, 16.598], [1.717, 1.563, 20.131], [3.396, 0.206, 22.138], [6.889, 1.452, 18.412], [8.644, 6.57, 22.428], [10.399, 7.985, 21.942], [3.484, 6.939, 18.19], [8.658, 1.576, 20.28], [10.396, 9.232, 23.529], [3.413, 9.638, 18.389], [3.397, 5.457, 22.141], [0.122, 4.299, 17.927], [5.11, 1.577, 20.306], [1.645, 6.57, 22.426], [1.564, 9.291, 20.014], [6.839, 2.035, 15.738], [3.148, 4.962, 12.979], [8.646, 7.939, 23.899], [8.645, 10.381, 23.957], [6.943, 2.893, 19.805], [10.351, 9.508, 18.124], [1.59, 4.11, 20.046], [10.396, 2.732, 21.948], [8.566, 0.185, 18.428], [10.333, 8.18, 19.801], [3.414, 3.022, 19.819], [10.345, 6.737, 18.383], [5.147, 1.321, 22.427], [3.397, 7.983, 21.943], [1.645, 5.13, 23.953], [5.145, 5.13, 23.955], [5.174, 5.468, 18.486], [1.646, 1.32, 22.43], [8.647, 2.689, 23.903], [5.126, 9.325, 20.218], [5.186, 4.082, 20.007], [8.642, 5.13, 23.956], [6.894, 5.456, 22.14], [1.705, 6.787, 20.25], [6.899, 7.985, 21.942], [1.645, 7.938, 23.897], [6.898, 0.208, 22.14], [1.646, 10.38, 23.955], [3.396, 8.193, 19.856], [10.395, 3.984, 23.532], [8.527, 5.229, 16.51], [5.102, 6.788, 20.242], [8.614, 6.827, 20.292], [8.648, 1.322, 22.431], [10.393, 5.456, 22.142], [8.312, 10.055, 16.397], [10.204, 8.965, 15.468], [7.999, 10.027, 11.389], [10.293, 1.495, 18.315], [1.853, 4.881, 15.51], [5.267, 5.077, 16.374], [9.72, 8.85, 13.283], [1.882, 4.119, 10.806], [3.822, 4.619, 14.967], [10.427, 6.578, 14.845], [6.884, 4.15, 18.136], [10.176, 1.712, 13.657], [3.346, 4.427, 18.296], [0.094, 0.31, 15.083], [3.648, 2.656, 15.574], [1.507, 8.095, 16.645], [6.701, 0.06, 15.143], [6.889, 6.713, 18.366], [1.612, 6.711, 13.627], [10.357, 4.626, 15.76], [3.331, 8.51, 16.203], [6.961, 3.999, 15.802], [5.648, 3.96, 13.959], [3.556, 6.794, 14.935]]}, "structure_after_r2SCAN": {"cell_angstrom": [10.5, 10.5, 29.0], "elements": "O O O O O O Si O O O O O Si Si O O Si O O Si O O Si Si O O O Si O Si Si O O O O O Si O O O Si O O Si Si Si O Si Si Si Si Si O O Si Si O O O O O Si O O Si O O O O O O O Hf O Hf Hf O Hf Hf Hf O Hf O O O O O O O Hf Hf O Hf Hf O O O O Hf O O O Hf O O O O Hf O O O O O Hf O O O Hf Hf Hf O Hf O O O Hf Hf O O O O O O O O O O Hf Hf O O O Hf O O Ce O O O O O O Zr O O Zr O O O O Ce O Ce Zr Ce Zr O O", "tags": "110111010000111101000011111101010110011010100010111110011111100110000001211121212222122121212111212211212112111221112111122221221122122221211122111111111111111111111111", "positions_angstrom": [[9.592, 3.992, 10.548], [3.616, 0.215, 12.944], [5.738, 10.232, 6.155], [1.082, 0.614, 12.562], [7.984, 3.989, 13.858], [4.2, 0.381, 10.496], [6.43, 6.566, 7.384], [2.088, 8.932, 14.105], [1.25, 0.537, 7.269], [0.655, 1.933, 5.148], [3.642, 8.702, 6.594], [6.142, 5.999, 8.905], [6.752, 4.439, 12.905], [4.89, 6.445, 9.884], [10.057, 1.316, 8.941], [6.005, 1.09, 12.266], [0.728, 7.141, 7.785], [2.257, 1.808, 9.295], [9.621, 7.134, 5.238], [8.644, 1.46, 8.123], [10.139, 5.967, 7.542], [3.02, 0.403, 5.476], [3.223, 4.104, 11.439], [7.569, 0.721, 12.11], [7.962, 7.481, 11.429], [8.541, 1.926, 11.602], [10.107, 9.014, 10.464], [2.146, 9.963, 12.849], [0.461, 9.756, 5.043], [6.54, 7.463, 12.248], [0.999, 1.764, 8.305], [4.082, 5.14, 10.49], [2.16, 6.698, 7.132], [1.112, 7.347, 9.349], [6.99, 3.957, 11.335], [4.944, 6.432, 6.669], [1.363, 0.512, 5.652], [7.822, 2.517, 9.126], [6.351, 8.634, 13.358], [7.773, 0.113, 7.897], [3.132, 0.434, 9.316], [8.379, 9.39, 5.726], [8.194, 0.564, 13.588], [7.14, 9.61, 6.783], [4.124, 10.233, 6.533], [3.674, 7.267, 7.304], [3.973, 2.681, 11.668], [10.28, 2.947, 6.133], [1.158, 8.716, 10.207], [3.436, 1.127, 16.322], [8.982, 8.729, 11.601], [8.21, 3.168, 10.577], [0.427, 5.917, 11.751], [0.056, 8.493, 7.189], [9.87, 8.713, 5.736], [4.424, 1.151, 11.882], [0.167, 3.591, 13.03], [1.979, 8.729, 11.656], [6.52, 6.026, 12.972], [8.416, 8.742, 19.754], [9.948, 2.5, 15.289], [9.252, 5.818, 6.186], [8.962, 2.128, 6.671], [5.344, 7.388, 11.115], [0.326, 4.315, 11.566], [9.746, 4.379, 5.542], [3.961, 7.389, 8.9], [6.796, 8.162, 7.447], [7.65, 5.815, 6.591], [4.055, 0.388, 8.026], [0.745, 3.134, 7.448], [2.038, 9.76, 9.375], [4.995, 5.95, 22.13], [8.504, 3.497, 19.703], [5.061, -0.255, 18.501], [8.505, 4.984, 18.29], [4.994, 2.066, 23.603], [6.686, 7.605, 19.552], [3.245, 3.362, 23.233], [1.223, -0.371, 18.171], [1.495, 2.066, 23.605], [6.746, 8.613, 23.231], [10.245, -0.417, 21.845], [6.745, 2.112, 21.649], [4.542, -0.13, 16.082], [4.997, 7.318, 23.601], [4.995, 9.758, 23.655], [3.864, 1.481, 17.867], [3.243, 2.111, 21.648], [1.426, 4.916, 18.21], [3.245, 8.612, 23.231], [6.544, 8.954, 17.974], [6.743, 3.362, 23.233], [10.225, 2.343, 19.466], [2.025, 0.394, 16.455], [1.614, 0.968, 19.758], [3.245, -0.416, 21.841], [6.735, 0.958, 18.085], [8.493, 5.948, 22.131], [10.248, 7.363, 21.644], [3.481, 6.603, 17.837], [8.462, 0.969, 19.997], [10.245, 8.61, 23.232], [3.268, 9.269, 18.17], [3.246, 4.835, 21.844], [-0.239, 3.75, 17.85], [4.984, 1.021, 20.055], [1.494, 5.948, 22.129], [1.379, 8.711, 19.689], [6.603, 1.784, 15.46], [2.97, 4.76, 12.916], [8.495, 7.317, 23.602], [8.494, 9.759, 23.66], [6.779, 2.363, 19.528], [10.029, 8.956, 17.895], [1.434, 3.499, 19.724], [10.246, 2.11, 21.651], [8.38, -0.337, 18.29], [10.177, 7.579, 19.5], [3.273, 2.513, 19.562], [10.205, 6.243, 17.976], [4.996, 0.699, 22.13], [3.246, 7.361, 21.646], [1.495, 4.508, 23.656], [4.994, 4.508, 23.658], [5.043, 5.007, 18.298], [1.495, 0.698, 22.132], [8.496, 2.068, 23.606], [4.976, 8.774, 19.933], [5.086, 3.544, 19.762], [8.491, 4.508, 23.659], [6.744, 4.834, 21.843], [1.565, 6.198, 19.88], [6.748, 7.363, 21.645], [1.494, 7.317, 23.6], [6.747, -0.414, 21.843], [1.496, 9.758, 23.658], [3.213, 7.68, 19.577], [10.244, 3.362, 23.235], [8.459, 4.896, 16.197], [4.938, 6.239, 19.98], [8.519, 6.219, 19.989], [8.497, 0.7, 22.134], [10.243, 4.834, 21.845], [8.197, 9.673, 16.145], [10.05, 8.641, 15.307], [7.915, 9.946, 11.243], [10.088, 0.93, 18.054], [1.645, 4.578, 15.978], [5.07, 4.789, 16.17], [9.724, 8.626, 13.021], [1.729, 3.874, 10.843], [3.539, 4.374, 14.946], [10.616, 6.412, 14.554], [6.765, 3.679, 17.817], [10.066, 1.526, 13.641], [3.248, 4.011, 18.125], [-0.023, -0.0, 14.894], [3.504, 2.364, 15.311], [1.4, 8.224, 16.596], [6.572, -0.22, 15.015], [6.77, 6.212, 18.1], [1.657, 6.799, 13.181], [10.197, 4.423, 15.273], [3.292, 8.186, 16.105], [6.786, 3.717, 15.623], [5.499, 3.877, 13.808], [3.238, 6.497, 14.759]]}, "run_times": ["melt and quench of 2 cells with the learned potential PET-MAD, 64 runs (168 atoms): 3,961 to 6,236 s each on 4 vCPUs (AMD EPYC, Intel Xeon).", "r²SCAN relaxation, 126 runs (168 atoms): 419 to 7,261 s each on 16 vCPUs (AMD EPYC, Intel Xeon).", "HSE06 single point, 4 runs (168 atoms): 572 to 2,660 s each on 16 vCPUs (AMD EPYC, Intel Xeon).", "r²SCAN relaxation, with no result as it passed its time limit: 21,604 s on 16 vCPUs (AMD EPYC)."]}